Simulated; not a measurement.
{"formula": "AgBiSCl2", "space_group": "Cmcm", "property": "phonon spectrum", "method": {"name": "harmonic phonons by finite displacements in r²SCAN", "program": "The DFT code for the forces and phonopy 4.13 for the interpolation, with our own scripts for the force constants and sums", "known_error": "In our tests of r²SCAN on insulators without moments, the highest optical frequency at Γ, without any longitudinal shift, was typically 1.3% from the measured one (91 crystals) and the entropy at 298 K 1.2% (62), with nine in ten within about 6 and 4%, but one soft polar mode was 30% too low."}, "notes": ["The force constants are from frozen waves at 12 distinct wavevectors, on a superlattice that is at least 16 Å across.", "The LO–TO splitting is from Born charges and ε∞ found by perturbation theory with r²SCAN.", "The sums over the modes are given whether or not the crystal survives to each temperature, and leave out anharmonicity and thermal expansion.", "An instability between the calculated wavevectors could be missed, as could a weak one to a uniform strain.", "The Debye temperature is that of a Debye spectrum with the same mean frequency, and can lie far from the usual one, which rests on the sound waves.", "The dispersion's lines are in the reciprocal axes of the conventional cell, and run from Γ up to the wave that doubles the primitive cell. A point with * is interpolated, which is least sure for the lowest branches, and can make a real mode imaginary. At ζ = 0 the longitudinal modes have their shift for that direction.", "Wavevectors q are in the reciprocal axes of the conventional cell. After ≡ comes the shortest equivalent one.", "The vibrations are calculated without spin–orbit coupling, which can shift them with such heavy atoms.", "The remaining notes are on the crystal's structure and ground state.", "r²SCAN puts Cu's and Ag's filled d levels too high, so such a compound's gap is typically 1 to 2 eV too narrow, and can close.", "With spin–orbit coupling a gap in r²SCAN is usually too narrow, so it needn't be nearer the real one than the gap without."], "caution": "Some of these results are doubtful; see the notes after them.", "values": {"has_imaginary_modes": null, "highest_frequency_cm-1": 310, "optical_frequencies_at_gamma_cm-1": [7, 32, 34, 36, 50, 66, 67, 81, 82, 83, 104, 110, 123, 125, 141, 142, 147, 148, 159, 209, 221, 227, 230, 283, 286, 294, 310], "frequencies_at_zone_boundary_cm-1": {"q = (1/2, 1/2, 0)": [19, 26, 34, 37, 55, 57, 59, 65, 70, 72, 91, 101, 102, 111, 115, 122, 123, 142, 146, 154, 157, 158, 201, 207, 253, 258, 263, 269, 284, 309], "q = (1, 0, 0) ≡ (0, 1, 0)": [21, 27, 28, 30, 34, 34, 43, 49, 56, 65, 68, 94, 95, 105, 107, 129, 141, 143, 143, 148, 155, 158, 211, 222, 226, 228, 286, 293, 298, 310], "q = (0, 0, 1/2)": [24, 24, 34, 34, 35, 35, 46, 46, 70, 70, 92, 92, 94, 94, 130, 130, 141, 141, 142, 142, 184, 184, 218, 218, 226, 226, 286, 286, 302, 302], "q = (1, 0, 1/2) ≡ (0, 1, 1/2)": [25, 25, 27, 27, 35, 35, 37, 37, 80, 80, 100, 100, 117, 117, 121, 121, 142, 142, 143, 143, 186, 186, 194, 194, 225, 225, 292, 292, 302, 302], "q = (1/2, 1/2, 1/2)": [28, 28, 33, 33, 56, 56, 63, 63, 76, 76, 88, 88, 116, 116, 123, 123, 137, 137, 159, 159, 174, 174, 186, 186, 258, 258, 260, 260, 299, 299]}, "dispersion_cm-1": {"(ζ, 0, 0)": {"ζ = 0": [0, 0, 0, 7, 32, 34, 36, 50, 66, 67, 81, 83, 104, 110, 123, 125, 141, 142, 147, 148, 152, 159, 209, 221, 227, 273, 283, 286, 294, 310], "ζ = 1/2": [19, 26, 35, 37, 55, 56, 60, 68, 69, 70, 90, 102, 109, 109, 110, 122, 123, 142, 148, 152, 158, 158, 201, 207, 253, 257, 263, 269, 284, 309], "ζ = 1": [21, 27, 28, 30, 34, 34, 43, 49, 56, 65, 68, 94, 95, 105, 107, 129, 141, 143, 143, 148, 155, 158, 211, 222, 226, 228, 286, 293, 298, 310]}, "(0, ζ, 0)": {"ζ = 0": [0, 0, 0, 7, 32, 34, 36, 61, 66, 67, 81, 82, 83, 104, 110, 123, 141, 142, 142, 147, 159, 163, 209, 221, 230, 231, 283, 286, 303, 310], "ζ = 1/2": [14, 18, 21, 31, 32, 34, 35, 53, 56, 70, 76, 88, 90, 104, 108, 127, 141, 141, 143, 150, 158, 158, 210, 221, 229, 229, 286, 287, 301, 310], "ζ = 1": [21, 27, 28, 30, 34, 34, 43, 49, 56, 65, 68, 94, 95, 105, 107, 129, 141, 143, 143, 148, 155, 158, 211, 222, 226, 228, 286, 293, 298, 310]}, "(0, 0, ζ)": {"ζ = 0": [0, 0, 0, 32, 34, 35, 36, 50, 67, 71, 81, 82, 104, 109, 123, 125, 141, 142, 147, 148, 159, 205, 209, 221, 227, 230, 283, 286, 294, 310], "ζ = 1/4*": [15, 18, 30, 35, 36, 36, 42, 49, 57, 79, 80, 85, 100, 110, 116, 135, 141, 142, 143, 145, 167, 198, 212, 223, 224, 229, 284, 287, 296, 308], "ζ = 1/2": [24, 24, 34, 34, 35, 35, 46, 46, 70, 70, 92, 92, 94, 94, 130, 130, 141, 141, 142, 142, 184, 184, 218, 218, 226, 226, 286, 286, 302, 302]}}, "density_of_states": {"bin_width_cm-1": 20, "percent_of_modes": [1, 14, 10, 8, 7, 9, 9, 12, 3, 4, 3, 1, 5, 5, 6, 3]}, "mean_frequency_cm-1": 135, "mean_frequency_by_element_cm-1": {"Ag": 68, "Bi": 73, "S": 250, "Cl": 142}, "debye_temperature_of_the_mean_frequency_K": 259, "widest_gap_cm-1": 0, "zero_point_energy_meV_per_atom": 25.1, "vibrational_free_energy_meV_per_atom": {"50 K": 23, "100 K": 16, "200 K": -12, "298 K": -50, "600 K": -212, "1000 K": -487}, "vibrational_entropy_J_per_K_mol_atoms": {"50 K": 8.8, "100 K": 18.9, "200 K": 33.1, "298 K": 42.4, "600 K": 59.4, "1000 K": 72.1}, "isochoric_heat_capacity_J_per_K_mol_atoms": {"50 K": 11.1, "100 K": 18.0, "200 K": 22.5, "298 K": 23.8, "600 K": 24.6, "1000 K": 24.8}, "isochoric_specific_heat_at_298_K_J_per_g_K": 0.283, "mean_on_site_force_constant_N_per_m": {"Ag": 53, "Bi": 96, "S": 127, "Cl": 47}, "rms_displacement_along_one_axis_at_298_K_Å": null, "rms_displacement_along_one_axis_at_0_K_Å": null, "rms_displacement_by_axis_at_298_K_Å": null}, "structure": {"cell": {"a": 4.022, "b": 13.846, "c": 8.741}, "sites": [["Ag", "4a", 0, 0, 0], ["Bi", "4c", 0, 0.2911, 0.25], ["S", "4c", 0, 0.9186, 0.25], ["Cl", "8f", 0, 0.3427, 0.5614]], "relaxed_in": "r²SCAN", "starting_structure": "a measured one from the Crystallography Open Database"}, "ground_state": {"method": "r²SCAN", "program": "dft", "energy_above_hull_meV_per_atom": 0, "magnetic_order": "none"}, "notes_on_the_results": {"notes": ["The mode of 7 cm⁻¹ at Γ is within the calculation's noise of zero, and so might be imaginary.", "The optical frequencies at Γ are without the shift of the longitudinal modes, which takes none above the highest.", "The zone's boundary is listed only where a wave doubles the cell. The softest mode there has 62% of its kinetic energy on Ag and 36% on Bi. Ag moves furthest.", "The spectrum has no gap wider than 6 cm⁻¹.", "A mode at Γ or on the zone's boundary is too soft, beside the calculation's noise, to be sure of its frequency or that it's real, so the displacements are unsettled and may be far off, and the sums at 50 to 200 K are less sure than the rest."]}, "run_times": {"this_property": ["r²SCAN single point, 13 runs (10 atoms, 128 k-points): 14 to 67 s each on 4 vCPUs, summing to 8.0 min.", "r²SCAN single point, 83 runs: from 12 s (20 atoms, 64 k-points) to 2.3 min (40 atoms, 32 k-points) on 16 vCPUs, summing to 85 min.", "r²SCAN DFPT permittivity and Born charges with their ground state (10 atoms, 120 k-points, further k-points of its own for the field's response): 34 s on 16 vCPUs (AMD EPYC).", "phonopy, phonon spectrum and thermal properties from given force constants (10 atoms): 2 s on 4 vCPUs (Intel Xeon).", "phonopy, phonon density of states from given force constants (10 atoms): 2 s on 4 vCPUs (Intel Xeon).", "phonopy, phonon dispersion from given force constants (10 atoms): 1 s on 4 vCPUs (Intel Xeon).", "Together these used 23 vCPU-hours."]}}